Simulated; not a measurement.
{"formula": "BaDy2NiO5", "space_group": "Immm", "property": "dielectric response", "method": {"name": "r²SCAN+U (U = 2.4 eV on Ni) finite displacements for the vibrations and the Born charges, by forces and Berry phases, and HSE06 perturbation theory for the electronic permittivity, at 0 K, in its magnetic order and averaged over that order's domains", "program": "our DFT code", "known_error": "In our tests of this method on magnetic insulators in which HSE06 gave a value, most of them with a U, the electronic permittivity was typically 5% from the measured one (12 crystals, whose mean errors reached 10%), and the static one typically 7% (15, many measured at room temperature, whose mean errors reached 21%), but no tested crystal had 4f in the core."}, "notes": ["Perturbation theory here doesn't take r²SCAN with spin, so the electronic permittivity is HSE06's, on the same structure.", "The indices and the reflectance, at normal incidence, hold well below the gap and above the vibrations, and the polarisability is by Clausius and Mossotti's relation. A single permittivity is a mean over directions, and the single index and the reflectance follow from the mean electronic permittivity. The principal indices are listed lowest first, and the birefringence is their spread.", "Tensors have x along a and y in the plane of a and b, and a Born tensor is that of the atom at its site's listed position, with a row for each direction of the field. An element's sites are numbered in the structure's order.", "The listed frequencies are harmonic, at Γ and transverse, with each degenerate set given once. Stability away from Γ wasn't calculated.", "The remaining notes are on the crystal's structure and ground state.", "Dy is calculated as trivalent, with its 4f electrons held in the core, so their moment and levels are left out. Its PAW file is pslibrary's, regenerated with an added f projector that was set by agreement with VASP.", "In our tests on oxides of divalent Mn or Ni, the gap in r²SCAN with a U was mostly too narrow, by up to 1.8 eV.", "r²SCAN+U can choose the wrong magnetic order, or give one to a crystal that really has none."], "structure": {"cell": {"a": 3.765, "b": 5.754, "c": 11.338}, "sites": [["Ba", "2a", 0, 0, 0], ["Dy", "4j", 0.5, 0, 0.2971], ["Ni", "2c", 0.5, 0.5, 0], ["O", "2d", 0.5, 0, 0.5], ["O", "8l", 0, 0.2399, 0.3505]], "relaxed_in": "r²SCAN+U (U = 2.4 eV on Ni)", "starting_structure": "a measured one from the Crystallography Open Database"}, "values": {"static_permittivity": 21.4, "electronic_permittivity": 4.13, "ionic_permittivity": 17.3, "refractive_index": 2.03, "principal_refractive_indices": [2.019, 2.026, 2.054], "birefringence": 0.035, "reflectance_below_the_gap": 0.116, "electronic_polarisability_Å3_per_formula_unit": 15.0, "static_permittivity_tensor": [[27.8, 0, 0], [0, 19.8, 0], [0, 0, 16.7]], "electronic_permittivity_tensor": [[4.1, 0, 0], [0, 4.08, 0], [0, 0, 4.22]], "born_charges_e": [{"site": "Ba", "mean": 2.86, "tensor": [[2.78, 0, 0], [0, 3.22, 0], [0, 0, 2.57]]}, {"site": "Dy", "mean": 3.7, "tensor": [[3.61, 0, 0], [0, 3.58, 0], [0, 0, 3.91]]}, {"site": "Ni", "mean": 1.86, "tensor": [[1.81, 0, 0], [0, 1.56, 0], [0, 0, 2.19]]}, {"site": "O1", "mean": -2.3, "tensor": [[-2.49, 0, 0], [0, -1.69, 0], [0, 0, -2.72]]}, {"site": "O2", "mean": -2.45, "tensor": [[-2.33, 0, 0], [0, -2.56, 0.41], [0, 0.47, -2.47]]}], "infrared_active_frequencies_cm-1": [48, 96, 108, 122, 178, 181, 208, 267, 308, 315, 385, 417, 576, 776], "permittivity_that_each_adds": [3.77, 0.4, 0.79, 2.0, 2.68, 0.05, 0.87, 2.09, 1.36, 2.22, 0.68, 0.24, 0.02, 0.08], "other_optical_frequencies_cm-1": [116, 171, 174, 202, 249, 316, 340, 431, 436, 536], "highest_polar_longitudinal_frequency_cm-1": 807}, "ground_state": {"method": "r²SCAN+U", "program": "our DFT code", "energy_above_hull_meV_per_atom": 5, "magnetic_order_without_4f_moments": "antiferromagnetic"}, "notes_on_the_results": {"notes": ["Of the 17.3 that the ions add to the mean permittivity, 3.77 comes from the vibration at 48 cm⁻¹ (kinetic energy 77% Ba and 18% Dy), 2.68 from that at 178 cm⁻¹ (42% Ni, 31% O and 26% Dy) and 2.22 from that at 315 cm⁻¹ (74% O and 25% Dy). The polar vibrations' mean frequency, weighted by what each adds and taken over inverse squares, is 92 cm⁻¹.", "The lowest optical vibration's kinetic energy is 77% Ba and 18% Dy, and the highest one's 82% O and 18% Ni.", "The structure's symmetry forbids piezoelectricity.", "For comparison, the crystal was relaxed again and calculated wholly in PBEsol, with a U of 6.2 eV on Ni. Its volume there is 1.7% smaller. Its gap on the k-mesh is then 2.53 eV. That gives a mean electronic permittivity of 4.74 and a static one of 25.2, with the lowest vibration at 42 cm⁻¹. That relaxation, and any run in PBEsol with phonons or Berry phases, count in this record's times, but not in its values."]}, "run_times": {"this_property": ["Our DFT code, r²SCAN+U finite-difference Γ-point phonons with their ground state (18 atoms, 72 k-points, spin-polarised): 18 min on 16 vCPUs (AMD EPYC).", "Our DFT code, r²SCAN+U single point with Berry-phase polarisation, 17 runs (18 atoms, 100 k-points, spin-polarised): 16 to 64 s each on 16 vCPUs, summing to 9.2 min.", "Our DFT code, HSE06 single point (18 atoms, 3×3×3 k-mesh, spin-polarised): 2.9 min on 16 vCPUs (AMD EPYC).", "Our DFT code, HSE06 DFPT permittivity and Born charges with their ground state (18 atoms, 3×3×3 k-mesh, spin-polarised): 10 min on 32 vCPUs (Intel Xeon).", "Our DFT code, PBEsol+U single point (18 atoms, 36 k-points, spin-polarised): 20 s on 4 vCPUs (AMD EPYC).", "Our DFT code, PBEsol+U single point (18 atoms, 200 k-points, spin-polarised): 16 s on 16 vCPUs (AMD EPYC).", "Our DFT code, PBEsol+U relaxation (18 atoms, 36 k-points, spin-polarised, 6 steps): 28 s on 16 vCPUs (AMD EPYC).", "Our DFT code, PBEsol+U single point with band energies, 2 runs (18 atoms, 200 k-points, spin-polarised): 30 s (bands at 29 k-points) and 32 s (bands at 93 k-points) on 16 vCPUs (AMD EPYC).", "Our DFT code, PBEsol+U DFPT Γ-point phonons, permittivity and Born charges with their ground state (18 atoms, 72 k-points, 288-point k-mesh for the field's response in a reduced basis, spin-polarised): 19 min on 16 vCPUs (AMD EPYC).", "Together these used 19 vCPU-hours."]}}